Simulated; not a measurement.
{"formula": "CaAu3", "space_group": "P6_3/mmc", "property": "optical response and colour of a metal", "method": {"name": "r²SCAN", "program": "dft", "known_error": "In our tests on 21 metals, its reflectance near 633 nm missed the measured one by 4 percentage points in the median, but by 19 to 28 in copper, TiN and AuAl₂, and in an earlier test by 38 in VN."}, "notes": ["The spectrum is that of independent particles, without local fields or spin–orbit coupling. The free electrons' damping isn't calculated, but taken as 0.1 eV. The transitions between bands are smeared by 0.1 eV, and their lifetimes, which would smooth peaks and dips, are left out.", "A reflectance is a flat surface's at normal incidence, and the colour is that of its mirror reflection in daylight. They and ε are means over polarisations. The film is free-standing and has that mean ε, and the sunlight is AM1.5G. The sphere is far smaller than the wavelength, and a value for a range is a mean over photon energy.", "r²SCAN puts the filled d bands of Au too high, so any transitions from them begin too low, in a true metal by some tenths of an eV.", "The lowest plasmon is taken as the first energy at which ε₁ rises through zero with an ε₂ under 2, or under 5 if that zero is sharp."], "values": {"unscreened_plasma_energy_of_free_electrons_eV": 6.04, "least_unscreened_plasma_energy_over_polarisations_eV": 5.98, "polarisation_of_plasmon_and_onset": "none, as they are those of the mean ε", "lowest_plasmon_eV": null, "interband_onset_eV": null, "reflectance_percent": {"450 nm": 50, "550 nm": 70, "633 nm": 75, "650 nm": 75}, "permittivity_at_633_nm": {"ε1": -14, "ε2": 9.8}, "interband_ε2": {"0.5 eV": 109, "0.75 eV": 62, "1 eV": 29, "1.25 eV": 19, "1.5 eV": 13, "2 eV": 8.7, "3 eV": 5.8, "5 eV": 4.7}, "plasmonic_quality_−ε1/ε2_at_633_nm": 1.4, "colour_CIELAB": {"L*": 87, "a*": -2, "b*": 17, "C*": 17}, "sunlight_absorbed_by_an_opaque_piece_percent": 26, "daylight_through_a_10_nm_film_percent": 43, "width_of_hyperbolic_range_eV": 0.0, "absorption_of_a_small_sphere_in_water_um2_per_um3": {"400 to 700 nm": 32, "700 to 1350 nm": 3.2}, "mean_interband_ε2_from_800_to_2500_nm": 41}, "structure": {"cell": {"a": 6.051, "c": 4.987}, "sites": [["Ca", "2c", "1/3", "2/3", 0.25], ["Au", "6h", 0.8379, 0.6758, 0.25]], "relaxed_in": "r²SCAN", "starting_structure": "a calculated one from the Alexandria database"}, "ground_state": {"method": "r²SCAN", "program": "dft", "energy_above_hull_meV_per_atom": 46, "magnetic_order": "none"}, "notes_on_the_results": {"notes": ["The free electrons' plasma energy is 6.04 eV (6.0 across c and 6.2 along c). The mean ε₁ first rises through zero at 4.55 eV, but with an ε₂ of 4.8 that is too damped to count as a plasmon. With such a loss a zero counts only if its width is under a fifth of its energy, and this one's width is 3.43 eV. The mean ε has no plasmon up to 24 eV.", "The mean ε₂ of the transitions between bands is already over 1 at 0.3 eV, the lowest energy that is looked at, so no onset is given.", "At 633 nm, depending on the polarisation, it reflects 77% across c and 72% along c, a contrast of 5 points.", "The absorption of a small sphere of it in water has no strong, clear peak between 0.5 and 5 eV, but rises to 67 μm² per μm³ by 5 eV. The sphere's plasmon needs ε₁ near −3.5 and a small ε₂.", "From 5.41 eV to 6.20 eV, ε₁ is negative for one polarisation and positive for another, and that is the widest of several such stretches. But to count as hyperbolic it has to be larger in size than ε₂ in both, and no such range is 0.05 eV wide. Within that stretch it comes nearest at 5.65 eV, where ε is 0.76 + 5.2i across c and −0.93 + 6.6i along c.", "The remaining notes are on the crystal's structure and ground state.", "Another structure of this formula, one built by analogy with a form of YbAu₃, in space group Pmmn, lies 14 meV per atom below the crystal."]}, "run_times": {"this_property": ["r²SCAN single point with independent-particle optics (8 atoms, 441 k-points, 124 bands, k·p interpolation between the k-points): 69 s on 4 vCPUs (AMD EPYC)."]}}